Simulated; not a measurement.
{"material": "amorphous SiO₂/largely crystalline HfO₂ with an oxide layer of 75% V and 25% Sc", "family": "dipole layers between amorphous silica and largely crystalline hafnia", "design": {"dopant": "V", "codopant": "Sc", "share": 25}, "added_cations_1e14_per_cm2": {"Sc": 1.81, "V": 5.44}, "method": "Learned potentials made this structure. NEP89 quenched the two films, and PET-MAD relaxed them, and then, with every mass set to 25 u, melted the middle of the stack at 5000 K, held it at 3200 K for 4.5 ps, cooled it to 1400 K in 9 ps and then to 100 K, and relaxed it. r²SCAN at 500 eV (PAW, Γ point, dipole correction) then relaxed it for up to 12 steps, towards 0.12 eV/Å. Atoms tagged 0 stayed where the potentials put them, and those tagged 2 moved as one body. The undoped stacks' and crystalline oxides' values were calculated beforehand in the DFT code, with the same PAW files. A threshold shift is the vacuum step of a blank, which is the same stack with a layer of HfO₂, less this stack's.", "check_against_measurements": "This method missed its check: for six elements, differences between mean shifts were 0.32 V off, where 0.25 was allowed and predicting no change gives 0.44. That supports a large change's direction, and not its size. The other quantities are unchecked. Measured with Sc alone, in other stacks: −0.05 V for a whole film of its oxide, with fixed charge taken out (Adachi et al., ECS Transactions 11(4), 157, 2007). No measured shift was compared for V.", "limits": "There is no silicon channel, gate metal or fixed charge, and the layer was put at the interface by hand. The potentials have no explicit long-range electrostatics. PET-MAD's energies favour large dipoles more than r²SCAN's do, so it probably exaggerates differences between layers. The slab's free faces can set its gap. The melt's height is fixed by an assumed volume for each oxide, which the added thickness mostly repeats.", "note": "This is one small glass. Its step scatters from glass to glass by 0.6 to 1.2 V, depending on the layer, so only the mean of many is a prediction. A state's shares are as the DFT code divides it among the atoms, and another division would give other shares.", "zero_of_the_shifts": "The blank only adds HfO₂ to HfO₂, which should shift nothing, yet its vacuum step lies 0.26 ± 0.05 V from that of the stack with no layer, for an unknown cause. So the zero of these shifts is unsure by about that much, and those from the blank were mostly more negative than the measured ones. This layer's mean shift is negative from the blank and positive from the stack with no layer, so the calculation doesn't show which way it moves a threshold.", "threshold_shift_of_all_cells_V": {"mean": -0.127, "standard_error": 0.072, "cells": 121, "mean_from_the_stack_with_no_layer": 0.141}, "r2SCAN": {"vacuum_step_hafnia_less_silica_eV": -1.762, "slab_gap_eV": 1.971, "highest_filled_state_shares": {"Si": 0.03, "O": 0.95, "Hf": 0.0, "Sc": 0.0, "V": 0.02}, "lowest_empty_state_shares": {"Si": 0.0, "O": 0.24, "Hf": 0.03, "Sc": 0.01, "V": 0.72}, "threshold_shift_V": 0.222, "largest_force_left_eV_per_angstrom": 0.182, "dopants": {"Sc": {"effective_coordination_number": 4.93, "oxygen_bond_angstrom": 2.084, "share_of_its_oxygens_on_Si": 0.25, "share_of_its_oxygens_on_Hf": 0.42}, "V": {"effective_coordination_number": 4.14, "oxygen_bond_angstrom": 1.749, "share_of_its_oxygens_on_Si": 0.36, "share_of_its_oxygens_on_Hf": 0.57}}, "Si_O_Si_bridges": 42, "oxygens_on_one_Si": 12, "O_O_bonds": 0}, "structure_from_the_learned_potentials": {"cell_angstrom": [10.5, 10.5, 30.0], "elements": "Si O Si O O O O Si Si Si O Si Si O O O O O Si O O O Si Si O O Si O O Si Si O Si O O O O O Si O O Si O O O O O Si Si O O O O Si Si O O O O O O Si Si O O O O Si O Si O O O Hf Hf O Hf Hf O Hf Hf O O O O O O O O O Hf Hf Hf O O O O O O O Hf Hf Hf Hf O O O O Hf O O O Hf O O Hf O O O O O Hf O O O O O Hf O O O O Hf O Hf Hf Hf Hf O O O O O Hf O O O Sc O V O Sc O O O O O V V O O O V V O O V O O O", "tags": "11111001000011011001110101010110000100111000010100101100000111001011101122211121121121111122211112121112121211111212221211212212111211111211122111111111111111111111111111", "positions_angstrom": [[6.399, 6.969, 9.68], [10.311, 3.887, 11.308], [1.271, 4.264, 10.69], [4.284, 0.421, 15.438], [7.118, 0.443, 9.674], [4.228, 0.771, 6.08], [3.615, 0.023, 8.434], [0.076, 6.802, 10.206], [8.544, 1.323, 6.196], [1.654, 8.799, 6.7], [7.317, 7.693, 6.177], [6.32, 3.353, 6.232], [9.349, 4.959, 12.067], [6.408, 5.892, 10.904], [10.498, 6.438, 8.621], [6.809, 1.67, 11.982], [9.27, 6.265, 11.071], [3.289, 8.769, 6.531], [4.272, 9.977, 7.05], [6.764, 8.318, 10.544], [5.971, 5.558, 18.767], [8.466, 8.622, 14.537], [1.027, 1.058, 5.911], [5.86, 3.16, 9.197], [3.034, 5.487, 8.097], [5.049, 1.996, 10.001], [7.544, 6.204, 6.82], [7.481, 2.504, 17.29], [8.376, 9.32, 8.06], [6.018, 0.917, 10.749], [6.901, 3.291, 11.732], [3.107, 3.1, 7.206], [0.102, 6.146, 7.041], [7.594, 2.522, 5.647], [7.888, 10.376, 5.78], [8.084, 4.074, 12.497], [9.104, 5.886, 6.513], [1.35, 9.315, 8.242], [2.805, 3.921, 13.223], [9.627, 0.11, 10.103], [1.301, 5.89, 10.736], [2.081, 4.222, 7.741], [1.308, 1.248, 7.517], [0.946, 4.78, 6.734], [2.177, 1.953, 5.133], [2.278, 3.616, 11.756], [8.712, 1.345, 7.84], [5.72, 8.764, 11.774], [7.343, 9.203, 6.78], [6.665, 4.953, 6.239], [7.181, 3.42, 10.113], [1.139, 9.95, 5.653], [5.134, 10.192, 11.288], [4.098, 5.698, 9.292], [8.544, 0.18, 8.964], [5.803, 9.532, 7.172], [6.145, 2.661, 7.71], [0.892, 7.412, 6.392], [7.179, 6.339, 8.398], [9.862, 5.512, 13.548], [1.471, 3.706, 9.183], [0.377, 9.934, 10.856], [2.012, 0.276, 8.628], [4.918, 3.121, 5.395], [3.782, 5.496, 10.846], [10.025, 1.533, 5.551], [1.627, 0.313, 10.22], [6.93, 9.001, 14.725], [5.118, 4.517, 8.921], [3.613, 2.255, 5.906], [4.877, 7.117, 9.088], [6.332, 9.091, 13.248], [2.1, 9.644, 23.018], [9.106, 7.972, 24.148], [0.367, 5.536, 22.54], [0.784, 5.869, 20.604], [9.125, 2.639, 21.959], [0.237, 5.593, 18.535], [9.115, 4.546, 23.046], [3.76, 5.479, 18.361], [5.55, 7.433, 20.218], [7.357, 6.727, 24.276], [9.944, 3.295, 15.334], [7.326, 1.126, 21.785], [5.604, 1.58, 23.722], [2.194, 6.866, 18.457], [6.811, 9.048, 20.333], [3.856, 6.09, 20.461], [0.161, 5.623, 16.434], [4.527, 5.943, 16.59], [3.847, 0.245, 23.555], [7.348, 0.244, 23.567], [5.603, 7.981, 24.142], [6.154, 2.165, 19.852], [3.852, 3.553, 21.541], [9.175, 0.701, 15.493], [1.496, 9.595, 20.138], [3.858, 9.167, 24.858], [8.874, 0.435, 18.012], [9.107, 1.576, 23.738], [0.12, 0.687, 19.557], [2.69, 2.518, 18.285], [3.311, 10.448, 20.123], [3.867, 5.539, 22.538], [2.098, 1.711, 20.092], [2.106, 1.58, 23.72], [7.331, 6.401, 20.693], [2.095, 7.073, 22.342], [4.979, 9.656, 16.967], [4.059, 0.996, 21.677], [8.992, 4.648, 18.861], [1.641, 4.322, 14.328], [2.065, 2.69, 22.008], [5.617, 4.553, 23.035], [4.33, 3.557, 18.386], [0.346, 0.242, 23.565], [5.597, 7.072, 22.336], [3.856, 6.725, 24.279], [0.563, 2.104, 18.109], [0.352, 9.162, 24.867], [3.123, 8.852, 16.509], [7.448, 0.469, 19.794], [7.346, 9.165, 24.867], [0.5, 8.332, 15.459], [2.116, 4.55, 23.037], [0.357, 6.721, 24.285], [7.367, 3.778, 21.275], [7.372, 5.537, 22.538], [0.348, 3.588, 21.575], [7.717, 7.441, 18.229], [6.734, 10.426, 15.564], [5.605, 9.645, 23.006], [7.217, 3.808, 19.049], [3.847, 8.612, 20.576], [10.059, 9.732, 14.304], [8.669, 7.901, 20.232], [5.628, 2.63, 21.889], [2.102, 7.976, 24.147], [1.93, 4.386, 18.444], [1.278, 0.182, 15.155], [0.263, 1.099, 21.721], [9.109, 7.069, 22.34], [9.1, 9.64, 23.021], [1.951, 7.574, 20.262], [5.101, 3.064, 15.52], [6.092, 8.132, 15.876], [0.155, 10.069, 12.457], [0.361, 1.711, 16.23], [6.471, 0.125, 17.983], [5.14, 5.806, 12.153], [4.656, 7.589, 11.957], [5.354, 5.084, 15.029], [7.101, 5.618, 16.292], [3.286, 2.398, 13.641], [3.777, 0.473, 18.291], [3.827, 5.12, 13.543], [0.834, 10.073, 17.696], [1.535, 9.368, 16.344], [3.855, 2.01, 15.216], [10.265, 7.494, 19.169], [9.196, 9.841, 20.215], [2.46, 2.328, 16.275], [7.791, 0.899, 16.809], [6.477, 6.771, 17.303], [6.096, 6.164, 13.555], [0.372, 8.338, 10.552], [0.101, 4.772, 14.962], [5.099, 7.983, 18.265], [8.954, 1.986, 19.985], [5.529, 3.921, 12.253]]}, "structure_after_r2SCAN": {"cell_angstrom": [10.5, 10.5, 30.0], "elements": "Si O Si O O O O Si Si Si O Si Si O O O O O Si O O O Si Si O O Si O O Si Si O Si O O O O O Si O O Si O O O O O Si Si O O O O Si Si O O O O O O Si Si O O O O Si O Si O O O Hf Hf O Hf Hf O Hf Hf O O O O O O O O O Hf Hf Hf O O O O O O O Hf Hf Hf Hf O O O O Hf O O O Hf O O Hf O O O O O Hf O O O O O Hf O O O O Hf O Hf Hf Hf Hf O O O O O Hf O O O Sc O V O Sc O O O O O V V O O O V V O O V O O O", "tags": "11111001000011011001110101010110000100111000010100101100000111001011101122211121121121111122211112121112121211111212221211212212111211111211122111111111111111111111111111", "positions_angstrom": [[6.377, 6.965, 9.65], [10.345, 3.796, 11.245], [1.313, 4.186, 10.664], [4.926, 0.019, 15.055], [7.158, 0.475, 9.723], [4.228, 0.771, 6.08], [3.615, 0.023, 8.434], [0.126, 6.772, 10.199], [8.544, 1.323, 6.196], [1.654, 8.799, 6.7], [7.317, 7.693, 6.177], [6.32, 3.353, 6.232], [9.499, 4.925, 12.049], [6.356, 5.935, 10.916], [10.498, 6.438, 8.621], [6.917, 1.758, 12.013], [9.337, 6.238, 11.087], [3.289, 8.769, 6.531], [4.272, 9.977, 7.05], [6.779, 8.347, 10.409], [6.721, 5.149, 18.416], [9.044, 8.357, 14.239], [1.027, 1.058, 5.911], [5.895, 3.167, 9.208], [3.034, 5.487, 8.097], [5.115, 2.026, 10.072], [7.544, 6.204, 6.82], [8.158, 2.174, 17.094], [8.376, 9.32, 8.06], [6.104, 0.97, 10.824], [7.004, 3.373, 11.752], [3.107, 3.1, 7.206], [0.102, 6.146, 7.041], [7.594, 2.522, 5.647], [7.888, 10.376, 5.78], [8.191, 4.142, 12.55], [9.104, 5.886, 6.513], [1.35, 9.315, 8.242], [3.031, 3.622, 13.111], [9.658, 0.049, 10.079], [1.323, 5.815, 10.722], [2.081, 4.222, 7.741], [1.308, 1.248, 7.517], [0.946, 4.78, 6.734], [2.177, 1.953, 5.133], [2.358, 3.499, 11.668], [8.712, 1.345, 7.84], [5.882, 8.778, 11.728], [7.343, 9.203, 6.78], [6.665, 4.953, 6.239], [7.211, 3.494, 10.127], [1.139, 9.95, 5.653], [5.272, 10.245, 11.442], [4.097, 5.697, 9.279], [8.544, 0.18, 8.964], [5.803, 9.532, 7.172], [6.145, 2.661, 7.71], [0.892, 7.412, 6.392], [7.179, 6.339, 8.398], [10.264, 5.373, 13.444], [1.482, 3.66, 9.152], [0.45, 9.912, 10.791], [2.012, 0.276, 8.628], [4.918, 3.121, 5.395], [3.78, 5.529, 10.849], [10.025, 1.533, 5.551], [1.664, 0.349, 10.202], [7.521, 8.747, 14.46], [5.105, 4.501, 8.956], [3.613, 2.255, 5.906], [4.858, 7.113, 9.059], [6.795, 8.902, 13.052], [2.885, 9.237, 22.703], [9.891, 7.565, 23.834], [1.152, 5.129, 22.225], [1.593, 5.444, 20.303], [9.917, 2.214, 21.643], [1.011, 5.209, 18.273], [9.901, 4.139, 22.731], [4.498, 5.038, 18.048], [6.315, 7.021, 19.871], [8.142, 6.32, 23.961], [10.093, 3.276, 15.418], [8.115, 0.718, 21.476], [6.389, 1.173, 23.408], [2.949, 6.446, 18.181], [7.567, 8.637, 20.004], [4.648, 5.678, 20.154], [0.86, 5.456, 16.194], [5.2, 5.475, 16.277], [4.632, -0.162, 23.24], [8.133, -0.163, 23.252], [6.389, 7.574, 23.827], [6.905, 1.774, 19.583], [4.632, 3.154, 21.238], [9.839, 0.564, 15.262], [2.241, 9.202, 19.907], [4.644, 8.76, 24.544], [9.526, 0.006, 17.723], [9.892, 1.169, 23.424], [0.847, 0.255, 19.183], [3.416, 2.089, 17.92], [4.028, 10.06, 19.831], [4.652, 5.132, 22.224], [2.805, 1.327, 19.743], [2.891, 1.173, 23.406], [8.098, 5.977, 20.362], [2.88, 6.666, 22.027], [5.617, 9.315, 16.664], [4.788, 0.61, 21.368], [9.771, 4.266, 18.568], [1.803, 3.529, 14.26], [2.844, 2.278, 21.688], [6.402, 4.146, 22.721], [5.042, 3.115, 18.095], [1.131, -0.165, 23.251], [6.382, 6.666, 22.021], [4.641, 6.318, 23.964], [1.316, 1.577, 17.591], [1.137, 8.755, 24.552], [3.796, 8.475, 16.215], [8.181, 0.066, 19.484], [8.131, 8.758, 24.552], [1.16, 8.026, 15.152], [2.901, 4.143, 22.722], [1.142, 6.314, 23.97], [8.155, 3.373, 20.987], [8.157, 5.13, 22.223], [1.13, 3.18, 21.271], [8.44, 7.011, 17.862], [7.409, 10.185, 15.28], [6.391, 9.238, 22.692], [8.004, 3.439, 18.794], [4.618, 8.23, 20.233], [10.624, 9.507, 14.196], [9.428, 7.511, 19.954], [6.403, 2.23, 21.588], [2.888, 7.569, 23.832], [2.63, 3.953, 18.076], [1.878, -0.069, 15.04], [1.03, 0.691, 21.412], [9.894, 6.662, 22.026], [9.885, 9.233, 22.706], [2.718, 7.187, 19.966], [5.839, 2.627, 15.074], [6.765, 7.853, 15.625], [0.412, 10.105, 12.385], [1.097, 1.733, 15.679], [7.117, -0.217, 17.705], [5.051, 5.924, 12.171], [4.701, 7.698, 11.938], [5.951, 4.693, 14.634], [7.718, 5.328, 15.794], [3.775, 2.163, 13.293], [4.432, 0.073, 17.975], [3.827, 4.972, 13.497], [1.499, 9.466, 17.531], [2.198, 9.005, 16.091], [4.555, 1.629, 14.765], [11.026, 7.093, 18.939], [9.946, 9.446, 19.911], [3.285, 2.048, 15.897], [8.448, 0.585, 16.56], [7.164, 6.398, 16.948], [6.055, 6.296, 13.513], [0.448, 8.303, 10.548], [0.437, 4.549, 14.843], [5.82, 7.567, 17.936], [9.725, 1.594, 19.656], [5.694, 4.0, 12.424]]}, "run_times": ["melt and quench of 2 cells with the learned potential PET-MAD, 64 runs (170 atoms): 3,135 to 6,532 s each on 4 vCPUs (AMD EPYC).", "r²SCAN relaxation, 127 runs (170 atoms): 95 to 1,466 s each on 16 vCPUs (AMD EPYC, Intel Xeon).", "HSE06 single point, 4 runs (170 atoms): 606 to 835 s each on 16 vCPUs (AMD EPYC)."]}